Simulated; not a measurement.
{"property": "XPS core-level shifts at a defect", "host": "bixbyite Sc₂O₃", "formula": "Sc2O3", "space_group": "Ia-3", "defect": "a vacancy of Sc next to an interstitial H", "symbol": "v_Sc–H_i(0)", "charge": 0, "series": ["Core-level shifts of the host's atoms around an interstitial guest next to a vacancy of Sc in bixbyite Sc₂O₃"], "method": "Every value is calculated by DFT, and not measured, in the plane-wave PAW program VASP 6.6.1. The cell has 160 sites, on a lattice from r²SCAN in our DFT code, with one mean-value k-point, a cutoff of 410 eV and the PAW files H, O and Sc_sv. The start is the lowest state of this charge in an earlier search of many sites, shapes and spins, in r²SCAN and HSE06. Its relaxation is in the meta-GGA r²SCAN, as a closed shell. That state's bonds, charges and core levels are used to choose at most three atoms, within 5.5 Å of the defect. On that structure, r²SCAN, the screened hybrid HSE06 and the GGA PBEsol give each one's binding energy as the difference of two total energies (ΔSCF), without and with a whole core hole. Its electron leaves the cell, the valence electrons relax, and the atoms and the other core electrons are held. The hole has no spin, and there is no spin–orbit coupling. Such an energy holds a constant of the PAW file, so only its shift is given, from a reference in the same supercell. Our own code aligns each cell with the perfect one by its far atoms' core levels, and takes out the potential of a charged defect's images, as Kumagai and Oba's point charges (Phys. Rev. B 89, 195205) in the crystal's calculated static permittivity. Bader charges are from critic2, with the smooth valence density summed in the whole density's basins, so they can differ from all-electron ones. The warm-ups start from neutral atoms' density, which in a charged cell draws a harmless warning from VASP's mixer (BRMIX).", "definitions": "A positive shift is to a higher binding energy. It's that between two peaks of one sample, with one Fermi level, in the limit of few defects. A defect that moves the Fermi level also moves all the peaks together, which isn't counted. A charged defect's own potential is counted, with no screening by free carriers or by a nearby defect of the other sign. The initial-state part is from the Kohn–Sham core level in the ground state, and the screening part is the rest, which is negative where the electrons screen the hole better than at the reference. The final state is the one that an SCF with a closed shell reached, and there are no satellites, widths or intensities. Few atoms lie beside a dilute defect, so a shift doesn't show that its peak could be seen. A small v is a vacancy.", "lab_check": "This method missed its lab check, whose mark was a mean miss of 25%. On 36 shifts of a host's atom with one or two known bonds changed, r²SCAN's mean miss was 0.63 eV, or 56% of the measured shifts' mean size (59% in HSE06 and 52% in PBEsol). Of the 34 that were measured at 0.3 eV or more, it gave 33 the right sign and 1 almost no shift, but it gave the smaller shift of Si–H in silicon the wrong sign. All are lines of O, C, Si, Ge or As, so no metal's line was checked, and none was measured at a lone defect in a bulk crystal. They are of the same bond at a surface, at an interface or in a film, where its strain, screening and charge differ. Our shift was too large in 13 of the 14 where our defect was charged (mostly O–H), and too small in 15 of the 22 where it was neutral. On 6 shifts between two forms of a guest, mostly in heavily doped or implanted samples, r²SCAN's mean miss was 2.55 eV (89%), with every sign right. Most of that miss is from two shifts in SiO₂ between forms of opposite charge, which it made about 2.5 times too large.", "known_error": "In our tests in r²SCAN, a cell about twice as large moved 35 shifts at 16 charged defects by a mean 0.02 eV (1.5% of their mean size) and at most 0.08, and 12 shifts at 6 neutral ones by a mean 0.04 eV (6%) and at most 0.15, at a deep defect in silicon. A cutoff of 600 eV with harder PAW files for the light elements moved 20 shifts by a mean 0.01 eV (0.7%). Like atoms' core levels in the perfect cells differ by up to 0.04 eV, and mostly by under 0.01, so a shift of under 0.1 eV means little. Searching 61 defects again, with three times the random moves, found a lower state at 7 of their 183 stable charges (4%).", "notes": ["H has no core level."], "lines": [{"line": "O 1s", "atom": "O2", "which": "an O that is bonded to H, and is on or near a site of its own, 1.0 Å from the nearest part of the defect", "neighbours_in_r²SCAN": "1 H at 0.98 Å and 3 Sc at 2.15 to 2.24 Å", "Bader_charge_in_r²SCAN_e": -1.41, "against": "the line of O in the perfect crystal", "shift_eV": {"r²SCAN": 1.52, "HSE06": 1.53, "PBEsol": 1.39}, "agreement_between_methods": "The three methods agree on the sign. They span 0.14 eV, or 9% of their mean size.", "parts_in_r²SCAN_eV": {"initial_state": 0.75, "screening": 0.77}, "alignment_and_images_included_in_r²SCAN_eV": -0.11, "reference_sites_in_r²SCAN": [{"neighbours": "4 Sc at 2.08 to 2.16 Å", "Bader_charge_e": -1.38}]}, {"line": "O 1s", "atom": "O17", "which": "of the O at and around the defect, the one with the largest initial-state shift, which is on or near a site of its own, 4.3 Å from the nearest part of the defect", "neighbours_in_r²SCAN": "1 O at 1.51 Å and 3 Sc at 2.17 to 2.31 Å", "Bader_charge_in_r²SCAN_e": -0.79, "against": "the line of O in the perfect crystal", "note": "With the hole the lowest empty level lies only 0.20 eV in r²SCAN and 0.17 eV in PBEsol above the highest filled one, at this k-point, and the far atoms feel only part of the charge that they do of a hole in the perfect crystal (61% in PBEsol). So some charge may have fallen towards that hole, or another final state may lie close by, and this shift is less sure.", "shift_eV": {"r²SCAN": 2.79, "HSE06": 3.06, "PBEsol": 2.58}, "agreement_between_methods": "The three methods agree on the sign. They span 0.48 eV, or 17% of their mean size.", "parts_in_r²SCAN_eV": {"initial_state": 2.79, "screening": 0.0}, "alignment_and_images_included_in_r²SCAN_eV": -0.11, "reference_sites_in_r²SCAN": [{"neighbours": "4 Sc at 2.08 to 2.16 Å", "Bader_charge_e": -1.38}]}, {"line": "O 1s", "atom": "O5", "which": "of the O at and around the defect, the one with the largest negative initial-state shift, which is on or near a site of its own, 2.4 Å from the nearest part of the defect", "neighbours_in_r²SCAN": "3 Sc at 2.01 to 2.04 Å", "Bader_charge_in_r²SCAN_e": -1.33, "against": "the line of O in the perfect crystal", "shift_eV": {"r²SCAN": -0.72, "HSE06": -0.8, "PBEsol": -0.68}, "agreement_between_methods": "The three methods agree on the sign. They span 0.12 eV, or 16% of their mean size.", "parts_in_r²SCAN_eV": {"initial_state": -0.67, "screening": -0.05}, "alignment_and_images_included_in_r²SCAN_eV": -0.11, "reference_sites_in_r²SCAN": [{"neighbours": "4 Sc at 2.08 to 2.16 Å", "Bader_charge_e": -1.38}]}], "structure_in_r²SCAN": {"shape": "One H lies between the sites, with 1 O at 0.98 Å. A 6-fold site of Sc is empty, 1.21 Å from the H. Of the host's other atoms, these have drawn together: O–O from 2.84 to 1.51 Å. Of the host's other atoms, these have drawn apart: O–Sc from 2.16 to 2.92 Å. The empty site of Sc is of kind 2 of 2, which has 6 O at 2.08 to 2.16 Å in the perfect crystal.", "largest_force_eV_per_Å": 0.03, "nearest_and_most_shifted_atoms": {"columns": "atom, x, y and z (Å from the defect's middle), Bader charge (e), and initial-state shift (eV; O 1s and Sc 2p) from its own site in the perfect crystal, or for one of the defect's own atoms from its reference", "rows": ["H1 0.139 -0.162 -0.564 +0.69 –", "O2 0.735 -0.842 -0.953 -1.41 +0.75", "O3 -1.133 1.268 -0.923 -1.34 -0.42", "O4 1.201 1.854 1.418 -1.32 -0.65", "O5 1.384 -1.123 1.835 -1.33 -0.67", "O6 -1.518 -1.589 1.391 -1.31 -0.56", "Sc7 2.318 -0.171 -2.244 +2.08 +0.07", "Sc8 -0.174 -2.320 -2.258 +2.08 -0.03", "O9 -2.074 1.535 2.202 -0.75 +2.77", "Sc10 1.950 -2.258 0.282 +2.07 -0.17", "Sc11 2.246 0.510 2.626 +2.07 -0.29", "Sc12 -0.145 2.581 -2.205 +2.08 -0.10", "Sc13 -0.089 -2.277 2.654 +2.07 -0.47", "O14 1.264 1.325 -3.188 -1.38 +0.03", "Sc15 -2.540 -0.441 2.629 +2.02 -0.33", "O16 -1.532 -1.007 -3.188 -1.38 -0.04", "O17 -3.195 1.541 3.210 -0.79 +2.79"]}, "primitive_cell_Å": ["4.9169 4.9169 4.9169", "4.9169 -4.9169 -4.9169", "-4.9169 4.9169 -4.9169"], "supercell_matrix": [[1, 2, 1], [-2, -1, -1], [-1, 0, 1]], "nearest_image_Å": 13.9}, "run_times": ["r²SCAN relaxation in VASP, with core levels and a triplet's single point (160 atoms): 1,733 s on 16 vCPUs (AMD EPYC).", "r²SCAN relaxation of the perfect cell in VASP, with core levels (160 atoms): 527 s on 16 vCPUs (AMD EPYC).", "r²SCAN single point in VASP, and its Bader charges in critic2, 2 runs (160 atoms): 238 to 554 s each on 16 vCPUs (AMD EPYC, Intel Xeon).", "r²SCAN single points without a core hole and with each, in VASP, from a semilocal warm-up, 2 runs (160 atoms): 602 to 1,744 s each on 16 vCPUs (AMD EPYC).", "HSE06 single point without a core hole, in VASP, from a semilocal warm-up, 2 runs (160 atoms): 1,784 to 1,832 s each on 16 vCPUs (AMD EPYC, Intel Xeon).", "HSE06 single point with a core hole, in VASP, from a semilocal warm-up, 4 runs (160 atoms): 1,992 to 4,097 s each on 16 vCPUs (AMD EPYC, Intel Xeon).", "PBEsol single points without a core hole and with each, in VASP, from a semilocal warm-up, 2 runs (160 atoms): 569 to 610 s each on 16 vCPUs (AMD EPYC).", "PBEsol single point without a core hole, in VASP, from a semilocal warm-up (160 atoms): 157 s on 16 vCPUs (AMD EPYC)."]}